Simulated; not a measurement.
{"formula": "Rb2ScSi4O10F", "space_group": "I4/m", "property": "Seebeck coefficient against doping and temperature", "of": {"carriers": "holes"}, "method": {"name": "Boltzmann equation at a constant relaxation time, on r²SCAN's bands with spin–orbit coupling", "program": "The DFT code and BoltzTraP2 26.3.1", "known_error": "In our only tests with gaps over 1 eV in r²SCAN, on three oxides and TiCoSb, whose gaps reach 2.2 eV, it fell short of all 14 measured coefficients, typically by a third."}, "notes": ["BoltzTraP2 interpolated the bands from 84 k-points that symmetry leaves distinct, and misses further points near the edges by about 2 meV.", "Each mass is that of one parabolic band with as many holes and the same conductivity or Seebeck coefficient.", "The values without an axis are for grains of all orientations side by side.", "While one sign of carrier conducts, the coefficient depends on how the relaxation time changes with energy, and not on its length. The second set of values has scattering in proportion to the density of states, which in doped crystals missed measurements by more, nearly always falling short, and sometimes had the wrong sign.", "The highest power factor is sought among the dopings of 10¹⁷ to 10²¹ per cm³ that give the coefficient the carriers' own sign, and leave the Fermi level within 0.5 eV of the gap.", "Doping only moves the Fermi level in the static crystal's bands, which is crude at 10²¹ per cm³. Phonon drag and polarons are left out, and whether the crystal can be so doped or so heated isn't calculated.", "The remaining notes are on the crystal's structure and ground state.", "The gap in r²SCAN is typically 20 to 30% too narrow, by our tests."], "values": {"net_doping_per_cm3": [1e+18, 1e+19, 1e+20, 1e+21], "seebeck_coefficient_microvolt_per_K": {"300 K": [696, 498, 301, 113], "600 K": [751, 553, 354, 154], "900 K": [778, 579, 380, 180]}, "seebeck_coefficient_with_scattering_by_density_of_states_microvolt_per_K": {"300 K": [644, 446, 250, 73], "600 K": [722, 524, 326, 135], "900 K": [761, 562, 364, 168]}, "seebeck_coefficient_by_axis_microvolt_per_K": {"a": {"300 K": [697, 499, 302, 112], "600 K": [750, 552, 353, 153], "900 K": [775, 577, 378, 177]}, "c": {"300 K": [688, 490, 294, 120], "600 K": [763, 565, 367, 174], "900 K": [806, 608, 410, 214]}}, "conductivity_over_relaxation_time_1e18_per_ohm_m_s": {"300 K": [0.0068, 0.068, 0.67, 5.8], "600 K": [0.0047, 0.047, 0.46, 4.0], "900 K": [0.0034, 0.034, 0.34, 3.0]}, "conductivity_over_relaxation_time_by_axis_1e18_per_ohm_m_s": {"a": {"300 K": [0.0096, 0.096, 0.95, 8.2], "600 K": [0.0066, 0.066, 0.65, 5.7], "900 K": [0.0048, 0.048, 0.47, 4.2]}, "c": {"300 K": [0.0013, 0.013, 0.12, 1.0], "600 K": [0.00089, 0.0089, 0.088, 0.78], "900 K": [0.00071, 0.0071, 0.07, 0.65]}}, "fermi_level_below_the_valence_band_top_eV": {"300 K": [-0.15, -0.09, -0.03, 0.05], "600 K": [-0.36, -0.24, -0.12, 0.02], "900 K": [-0.58, -0.4, -0.22, -0.03]}, "conductivity_mass_in_electron_masses": {"300 K": [4.1, 4.1, 4.2, 4.9], "600 K": [6.0, 6.0, 6.1, 7.0], "900 K": [8.3, 8.3, 8.4, 9.4]}, "seebeck_mass_in_electron_masses": {"300 K": [4.8, 4.8, 4.8, 4.2], "600 K": [3.7, 3.7, 3.6, 3.2], "900 K": [3.0, 3.0, 3.0, 2.7]}, "highest_power_factor_over_relaxation_time_1e10_W_per_m_K2_s": {"300 K": 8.9, "600 K": 10, "900 K": 9.8}, "doping_at_that_power_factor_per_cm3": {"300 K": 5e+20, "600 K": 7e+20, "900 K": 8e+20}, "seebeck_coefficient_at_that_power_factor_microvolt_per_K": {"300 K": 174, "600 K": 191, "900 K": 200}, "gap_of_these_bands_eV": 5.48}, "structure": {"cell": {"a": 11.3, "c": 8.328}, "sites": [["Rb", "8h", 0.1866, 0.191, 0], ["Sc", "4e", 0, 0, 0.2572], ["Si", "16i", 0.009, 0.6863, 0.3097], ["O", "8h", 0.1794, 0.4582, 0], ["O", "16i", 0.0006, 0.8164, 0.2415], ["O", "16i", 0.1156, 0.3849, 0.284], ["F", "2a", 0, 0, 0], ["F", "2b", 0, 0, 0.5]], "relaxed_in": "r²SCAN", "starting_structure": "a measured one from the Crystallography Open Database"}, "ground_state": {"method": "r²SCAN", "program": "dft", "energy_above_hull_meV_per_atom": 0, "magnetic_order": "none"}, "notes_on_the_results": {"notes": ["The bands have a gap of 5.48 eV, against a gap of 5.48 eV without spin–orbit coupling.", "Within 0.3 eV of their top, the valence bands have maxima at the zone-boundary point k = (1, 0, 0) (one valley), at Γ (one valley, 0.09 eV lower) and at a point near k = (0.4, 0.3, 0) (4 valleys, 0.27 eV lower). Here k is in the reciprocal axes of the conventional cell. Valleys with a barrier of under 15 meV between them count as one."]}, "run_times": {"this_property": ["r²SCAN+SOC single point with band energies, 3 runs (36 atoms, 3×3×3 k-mesh): from 16 s (bands at 18 k-points) to 96 s (bands at 85 k-points) on 16 vCPUs, summing to 2.2 min.", "BoltzTraP2, band interpolation and Boltzmann transport (36 atoms, 24 bands, 84 irreducible k-points): 5 s on 4 vCPUs (Intel Xeon).", "BoltzTraP2, band interpolation and search for valleys (36 atoms, 24 bands, 84 irreducible k-points): 2 s on 4 vCPUs (Intel Xeon).", "Together these used 36 vCPU-minutes."]}}